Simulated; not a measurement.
{"formula": "Sr2FeO3F", "space_group": "P4/nmm", "property": "surface energy and band edges", "of": {"face": "(1 0 0)", "termination": "Sr2FeO3F, with Sr2FeO3F at 1.93 Å beneath it as cut"}, "method": {"name": "r²SCAN+U (U = 2.5 eV on Fe) on a slab, with HSE06 for the band edges that are marked so", "program": "dft", "known_error": "Magnets with a gap are untested, and on ten faces of other crystals ionisation energies were on average 0.8 eV too low in r²SCAN and 0.4 eV off in HSE06, and up to 1.7 and 1.1 too low. No slab in those tests had a U."}, "notes": ["The slab was started in the crystal's magnetic order, and no other was tried at the face.", "The band edges are the crystal's own, and leave out the face's states in the gap.", "The moments are sizes, for each element's outermost atoms, however deep those lie. Each is within a sphere whose radius is about 0.4 of its atom's shortest bond, so a change in that bond at the face changes the value by that alone.", "The cut breaks 15.7 Sr–O (2.52 to 2.76 Å), 7.9 Sr–F (2.83 Å) and 3.9 Fe–O (1.96 Å) bonds per nm², for the two new faces together.", "With a U, the d or f electrons at a face may have several states, and no other was sought.", "The slab is bare and stoichiometric. A learned potential (PET-OMat) chose its cut and starting positions, from which r²SCAN+U relaxed it, with its middle held. A reconstruction may have been missed.", "The remaining notes are on the crystal's structure and ground state.", "In our tests on oxides, the gap in r²SCAN with a U missed measured ones by 0.5 eV on average, and was about as often too wide as too narrow.", "r²SCAN+U can choose the wrong magnetic order, or give one to a crystal that really has none."], "caution": "Some of these results are doubtful; see the notes after them.", "values": {"surface_energy_J_per_m2": 0.92, "ionisation_energy_eV": 4.03, "electron_affinity_eV": 1.24, "ionisation_energy_hse06_eV": 4.63, "electron_affinity_hse06_eV": 0.79, "gap_at_face_eV": 2.59, "empty_surface_states_below_conduction_bottom_eV": 0.2, "tensile_surface_stress_averaged_over_directions_N_per_m": 1.2, "outer_atoms_move_out_from_slab_middle_A": {"Sr": -0.19, "Fe": -0.03, "O": {"least": -0.31, "greatest": 0.18}, "F": -0.46}, "moment_within_spheres_of_topmost_atoms_μB": {"Fe": 3.69}, "their_moment_within_spheres_in_the_crystal_μB": {"Fe": 3.78}}, "structure": {"origin_choice": 2, "cell": {"a": 3.865, "c": 13.154}, "sites": [["Sr", "2c", 0.25, 0.25, 0.1045], ["Sr", "2c", 0.25, 0.25, 0.3771], ["Fe", "2c", 0.25, 0.25, 0.7719], ["O", "2c", 0.25, 0.25, 0.9174], ["O", "4f", 0.75, 0.25, 0.2544], ["F", "2c", 0.25, 0.25, 0.5658]], "relaxed_in": "r²SCAN+U (U = 2.5 eV on Fe)", "starting_structure": "a measured one from the Crystallography Open Database", "slab": {"atoms": 140, "thickness_A": 19.3, "surface_cell": {"a": 7.73, "b": 13.15, "gamma": 90.0}}}, "ground_state": {"method": "r²SCAN+U", "program": "dft", "energy_above_hull_meV_per_atom": 3, "magnetic_order": "antiferromagnetic"}, "notes_on_the_results": {"notes": ["The lowest of the face's empty states lies only 1.44 eV under the vacuum level, and so may reach well outside the face."]}, "run_times": {"this_property": ["The learned potential PET-OMat, first guess at the structure, which DFT may not use (28 atoms): 11 s on 4 vCPUs (Intel Xeon).", "The learned potential PET-OMat, screening and relaxations of candidate slabs, 4 runs: from 85 s (at most 96 atoms, 1 face) to 7.5 min (at most 200 atoms, 7 faces) on 16 vCPUs, summing to 13 min.", "r²SCAN+U relaxation in a fixed cell, 6 runs (spin-polarised, cell with vacuum): from 12 s (28 atoms, 9 k-points, 4 steps) to 5.0 min (140 atoms, 6 k-points, 6 steps) on 16 vCPUs (AMD EPYC), summing to 16 min.", "r²SCAN+U single point, 3 runs (28 atoms, spin-polarised): from 30 s (9 k-points, cell with vacuum) to 48 s (16 k-points, cell with vacuum) on 4 vCPUs (AMD EPYC), summing to 1.9 min.", "r²SCAN+U single point, 9 runs (spin-polarised): from 16 s (28 atoms, 42 k-points) to 3.2 min (140 atoms, 6 k-points, cell with vacuum) on 16 vCPUs (AMD EPYC), summing to 11 min.", "r²SCAN+U single point with band energies, 3 runs (spin-polarised, cell with vacuum): from 1.8 min (56 atoms, 16 k-points, bands at 28 k-points) to 7.8 min (140 atoms, 6 k-points, bands at 17 k-points) on 16 vCPUs (AMD EPYC), summing to 17 min.", "r²SCAN+U single point with band energies (28 atoms, 16 k-points, bands at 1 k-point, spin-polarised): 27 s on 4 vCPUs (AMD EPYC).", "HSE06 single point with band energies (28 atoms, 16 k-points, bands at 2 k-points, spin-polarised): 60 s on 16 vCPUs (AMD EPYC).", "HSE06 single point (28 atoms, 9 k-points, spin-polarised, cell with vacuum): 16 min on 16 vCPUs (AMD EPYC).", "HSE06 single point, 2 runs (84 atoms, 2 k-points, spin-polarised, cell with vacuum): 32 to 42 min each on 32 vCPUs (AMD EPYC).", "Together these used 59 vCPU-hours.", "These runs were for 3 cuts of its faces together."]}}